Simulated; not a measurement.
{"formula": "KCuZrS3", "space_group": "Cmcm", "property": "Seebeck coefficient against doping and temperature", "of": {"carriers": "holes"}, "method": {"name": "Boltzmann equation at a constant relaxation time, on HSE06's bands with spin–orbit coupling, as our own script fitted them to its levels and r²SCAN's", "program": "The DFT code and BoltzTraP2 26.3.1", "known_error": "In our tests on 16 doped crystals with gaps under 1 eV in r²SCAN, it missed 66 measured coefficients by 20 μV/K in the median, and nine in ten by under 70. Our checks add no k-points between the lines that a note describes, so a value can occasionally be off by several times what they show, above all where many bands cross near an edge, as in a supercell."}, "notes": ["Each mass is that of one parabolic band with as many holes and the same conductivity or Seebeck coefficient.", "While one sign of carrier conducts, the coefficient depends on how the relaxation time changes with energy, and not on its length. The second set of values has scattering in proportion to the density of states, which in doped crystals missed measurements by more, nearly always falling short, and sometimes had the wrong sign.", "The highest power factor is sought among the dopings of 10¹⁷ to 10²¹ per cm³ that give the coefficient the carriers' own sign, and leave the Fermi level within 0.5 eV of the gap.", "Doping only moves the Fermi level in the static crystal's bands, which is crude at 10²¹ per cm³. Phonon drag and polarons are left out, and whether the crystal can be so doped or so heated isn't calculated.", "The remaining notes are on the crystal's structure and ground state.", "r²SCAN puts Cu's and Ag's filled d levels too high, so such a compound's gap is typically 0.6 to 1.1 eV too narrow, and can close."], "caution": "Some of these results are doubtful; see the notes after them.", "structure": {"cell": {"a": 3.753, "b": 14.108, "c": 9.807}, "sites": [["K", "4c", 0, 0.2557, 0.25], ["Cu", "4c", 0, 0.5342, 0.25], ["Zr", "4a", 0, 0, 0], ["S", "4c", 0, 0.9368, 0.25], ["S", "8f", 0, 0.379, 0.5544]], "relaxed_in": "r²SCAN", "starting_structure": "a calculated one from the Materials Project"}, "values": {"net_doping_per_cm3": [1e+18, 1e+19, 1e+20, 1e+21], "seebeck_coefficient_microvolt_per_K": {"300 K": [512, 316, 134, 37], "600 K": [590, 392, 199, 67], "900 K": [638, 441, 246, 92]}, "seebeck_coefficient_with_scattering_by_density_of_states_microvolt_per_K": {"300 K": [462, 269, 109, 2], "600 K": [554, 357, 168, 21], "900 K": [598, 400, 206, 39]}, "seebeck_coefficient_by_axis_microvolt_per_K": {"a": {"300 K": [512, 316, 133, 24], "600 K": [587, 389, 195, 48], "900 K": [629, 431, 236, 73]}, "b": {"300 K": [448, 250, null, null], "600 K": [null, null, null, null], "900 K": [null, null, null, null]}, "c": {"300 K": [516, 320, 138, 60], "600 K": [601, 403, 212, 95], "900 K": [662, 464, 272, 120]}}, "conductivity_over_relaxation_time_1e18_per_ohm_m_s": {"300 K": [0.046, 0.46, 4.3, 31], "600 K": [0.041, 0.41, 4.0, 31], "900 K": [0.038, 0.38, 3.6, 30]}, "conductivity_over_relaxation_time_by_axis_1e18_per_ohm_m_s": {"a": {"300 K": [0.1, 1.0, 9.4, 59], "600 K": [0.089, 0.88, 8.5, 57], "900 K": [0.079, 0.78, 7.5, 53]}, "b": {"300 K": [0.0021, 0.02, null, null], "600 K": [null, null, null, null], "900 K": [null, null, null, null]}, "c": {"300 K": [0.036, 0.36, 3.5, 33], "600 K": [0.034, 0.34, 3.3, 35], "900 K": [0.034, 0.34, 3.3, 35]}}, "undoped_seebeck_coefficient_microvolt_per_K": {"900 K": null}, "undoped_seebeck_coefficient_with_scattering_by_density_of_states_microvolt_per_K": {"900 K": 462}, "undoped_seebeck_coefficient_by_axis_microvolt_per_K": {"a": {"900 K": -110}, "b": {"900 K": null}, "c": {"900 K": 827}}, "undoped_conductivity_over_relaxation_time_1e18_per_ohm_m_s": {"900 K": 0.0013}, "undoped_conductivity_over_relaxation_time_by_axis_1e18_per_ohm_m_s": {"a": {"900 K": 0.0033}, "b": {"900 K": null}, "c": {"900 K": 0.00071}}, "undoped_carriers_of_each_sign_per_cm3": {"900 K": 1.9e+16}, "fermi_level_below_the_valence_band_top_eV": {"300 K": [-0.09, -0.03, 0.05, 0.31], "600 K": [-0.23, -0.11, 0.02, 0.3], "900 K": [-0.4, -0.22, -0.03, 0.28]}, "conductivity_mass_in_electron_masses": {"300 K": [0.61, 0.61, 0.65, 0.91], "600 K": [0.68, 0.68, 0.71, 0.92], "900 K": [0.75, 0.75, 0.77, 0.95]}, "seebeck_mass_in_electron_masses": {"300 K": [1.2, 1.2, 1.1, 1.2], "600 K": [1.1, 1.1, 1.0, 1.1], "900 K": [1.0, 1.0, 1.0, 1.1]}, "highest_power_factor_over_relaxation_time_1e10_W_per_m_K2_s": {"300 K": 7.9, "600 K": 16, "900 K": 27}, "doping_at_that_power_factor_per_cm3": {"300 K": 7e+19, "600 K": 2e+20, "900 K": 4e+20}, "seebeck_coefficient_at_that_power_factor_microvolt_per_K": {"300 K": 156, "600 K": 163, "900 K": 148}, "gap_of_these_bands_eV": 1.49}, "ground_state": {"method": "r²SCAN", "program": "dft", "energy_above_hull_meV_per_atom": 0, "magnetic_order": "none"}, "notes_on_the_results": {"notes": ["The bands are r²SCAN's, corrected by a fit to HSE06's own levels at 39 k-points. Near the edges the fit misses a point that is left out of it by about 4 meV, on average.", "The bands have a gap of 1.49 eV, against a gap of 0.85 eV in r²SCAN with spin–orbit coupling.", "Within 0.3 eV of their top, the valence bands have maxima at Γ (one valley) and at Γ (one valley, 0.28 eV lower).", "The sums count the calculated bands' states within 1.2 eV of the band edges, with BoltzTraP2's limit on the Fermi function's argument (fd._FD_XMAX) set to 60. For the second set, our script finds the mean squared velocity at each energy in bins of 0.005 meV, on up to eight randomly shifted k-meshes.", "BoltzTraP2 interpolated the bands from 457 k-points that symmetry leaves distinct, and misses further points near the edges by about 1 meV. The crystal's lattice planes lie up to 9.8 Å apart, so each k-point near a band edge was put on a line of 12 across the zone, at right angles to those planes. As a check, the sums were repeated with lines of half as many, and with a Fourier series that is smoother from one line to the next, each time with other random shifts. That changes the given tables of Seebeck coefficients and conductivities by 5% or less, with a coefficient's size taken as at least 86 μV/K and at most 500. Any that it changes by over 5%, or doesn't give, is null, as is an axis's coefficient wherever its conductivity is. So is any mass or power factor that rests on one, or itself changes by over 10%, or whose best doping isn't settled. The values along an axis are null wherever it conducts under 2% as well as the best, since the fit's errors of a few meV can exceed the bands' own dispersion along it.", "The undoped values hang on the gap, and the coefficient above all on the assumption that electrons and holes have the same relaxation time. At 900 K they hold only for a perfect crystal, since a real one's defects can outnumber so few carriers. At 300 and 600 K so few carriers cross the gap that they aren't given.", "The values without an axis are for grains of all orientations side by side. It can conduct under 5% as well along b as it does at best, so the coefficient there is of little use, and a few carriers of the other sign can set it."]}, "run_times": {"this_property": ["r²SCAN+SOC single point with band energies, 5 runs (12 atoms, 80 k-points): from 13 s (bands at 9 k-points) to 45 s (bands at 101 k-points) on 16 vCPUs (AMD EPYC), summing to 2.6 min.", "Gaussian-process model of a hybrid's correction to the bands, 3 runs: 2 s each on 4 vCPUs (AMD EPYC), summing to 6 s.", "HSE06+SOC single point with band energies, 2 runs (12 atoms, 20 k-points, light settings): 82 s (bands at 18 k-points) and 89 s (bands at 12 k-points) on 16 vCPUs (AMD EPYC).", "r²SCAN+SOC single point with band energies, 2 runs (12 atoms, 80 k-points): 2.0 min (bands at 80 k-points) and 2.2 min (bands at 79 k-points) on 16 vCPUs (Intel Xeon).", "BoltzTraP2, band interpolation and Boltzmann transport, 3 runs (12 atoms, 9 bands): from 9 s to 12 s (both of those: 457 irreducible k-points) on 4 vCPUs (AMD EPYC), summing to 30 s.", "BoltzTraP2, band interpolation and search for valleys (12 atoms, 9 bands, 304 irreducible k-points): 2 s on 4 vCPUs (AMD EPYC).", "Together these used 2.6 vCPU-hours."]}}